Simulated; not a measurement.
{"formula": "Cu2CdGeS4", "space_group": "Pmn2_1", "property": "relaxed structure and ground state", "method": {"name": "optB88-vdW", "program": "VASP 6.6.1", "in_general": "The crystal is relaxed with density functional theory in VASP, a plane-wave PAW code, using optB88-vdW, a nonlocal van der Waals functional, with spin. DFT starts from a learned potential's guess (PET-MAD or PET-OMat) where that lies near the starting structure, and from the starting structure too where the guess goes far. A few collinear magnetic orders are tried wherever a moment survives, and the relaxation keeps the starting symmetry unless such an order lowers it. All this is at 0 K, for perfectly ordered crystals, without zero-point energy, spin–orbit coupling or a Hubbard U. VASP gives the energies, forces and stresses, and our own optimiser moves the atoms and the cell, with the stress corrected for the finite cutoff."}, "structure": {"cell": {"a": 7.764, "b": 6.601, "c": 6.354}, "sites": [["Cu", "4b", 0.2489, 0.172, 0], ["Cd", "2a", 0, 0.3431, 0.4977], ["Ge", "2a", 0, 0.6761, 0.9953], ["S", "2a", 0, 0.3426, 0.9005], ["S", "2a", 0, 0.7043, 0.3538], ["S", "4b", 0.2317, 0.8451, 0.8627]], "relaxed_in": "optB88-vdW", "starting_structure": "a measured one from the Crystallography Open Database", "before_relaxation": {"space_group": "Pmn2_1", "cell": {"a": 7.692, "b": 6.555, "c": 6.299}, "sites": [["Cu", "4b", 0.248, 0.176, 0], ["Cd", "2a", 0, 0.348, 0.495], ["Ge", "2a", 0, 0.679, 0.99], ["S", "2a", 0, 0.351, 0.894], ["S", "2a", 0, 0.699, 0.338], ["S", "4b", 0.226, 0.844, 0.859]]}}, "values": {"volume_Å3_per_atom": 20.35, "density_g_per_cm3": 4.49, "formation_energy_eV_per_atom": -0.463, "band_gap_eV": 0.29, "least_direct_gap_eV": 0.29, "magnetic_order": "none"}, "measured": ["Measured at an unlisted temperature: a = 7.692 Å, b = 6.555 Å and c = 6.299 Å (Parthé et al., Acta Crystallographica B 25, 1164, 1969; COD 2107119). The relaxed volume is 2.5% larger. In the measured cell, the relaxed fractional coordinates put every atom within 0.08 Å of its measured place."], "notes_on_the_results": {"notes": ["Relaxed Cu₂CdGeS₄: space group Pmn2_1, 16 atoms in the primitive cell, 20.35 Å³ per atom, 4.49 g/cm³", "Neighbours: Cu has 4 S (2 at 2.31, 1 at 2.32 and 1 at 2.33 Å) [CuS₄ tetrahedron, angles 103 to 115°]. Cd has 4 S (1 at 2.55, 1 at 2.56 and 2 at 2.57 Å) [CdS₄ tetrahedron]. Ge has 4 S (3 at 2.28 and 1 at 2.29 Å) [GeS₄ tetrahedron, angles 104 to 112°]. S1 has 1 Ge at 2.28 Å, 2 Cu at 2.32 Å and 1 Cd at 2.56 Å. S2 has 1 Ge at 2.29 Å, 2 Cu at 2.31 Å and 1 Cd at 2.55 Å. S3 has 1 Ge at 2.28 Å, 2 Cu at 2.31 and 2.33 Å and 1 Cd at 2.57 Å. The shortest Cu–Cd distance is 3.75 Å, Cu–Ge 3.80 Å, Cd–Ge 3.85 Å and Cu–Cu 3.87 Å.", "Formation energy: −0.463 eV per atom, from fcc Cu (space group Fm-3m), hcp Cd (space group P6_3/mmc), Ge (space group Fd-3m) and orthorhombic S₈ (space group Fddd).", "Magnetism: no moments survive from a start with parallel spins.", "Band gap (optB88-vdW): 0.29 eV, direct, at Γ."]}, "run_times": {"this_calculation": ["VASP, optB88-vdW single point, 3 runs (16 atoms): from 80 s (3×3×3 k-mesh, spin-polarised, light settings) to 1.9 min (64 k-points) on 32 vCPUs (AMD EPYC), summing to 4.7 min.", "The learned potential PET-OMat, finite-difference Hessian to precondition DFT's relaxation (16 atoms): 8 s on 4 vCPUs (Intel Xeon).", "VASP, optB88-vdW relaxation (16 atoms, 36 k-points, 3 steps): 2.4 min on 32 vCPUs (AMD EPYC).", "VASP, optB88-vdW single point with band energies (16 atoms, 72 k-points, bands at 103 k-points): 4.0 min on 32 vCPUs (AMD EPYC).", "Together these used 5.9 vCPU-hours."]}}